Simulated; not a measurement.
{"formula": "Sc3Co2Al", "space_group": "P4/mmm", "property": "electric field gradients and quadrupole couplings", "method": {"name": "r²SCAN", "program": "dft", "known_error": "In our tests on 74 crystals, none a known magnet or with a U, 83 quadrupole couplings lay typically 10% from the measured ones, but small ones can be far off, and in four salts with nearly degenerate d orbitals Fe's Mössbauer splittings were mostly 1.6 to 3 times too large."}, "notes": ["The gradients are for atoms at rest. Vzz is the tensor's principal value of largest size. A coupling is the size of eQVzz/h, for the isotope's tabulated quadrupole moment Q (Stone, IAEA, INDC(NDS)-0833, 2021). A site's number counts its element's sites in the structure's order.", "The gradients are those of the magnetic state, whose order, uneven filling of the orbitals or slight distortion can give a site a gradient or an asymmetry that the structure's symmetry forbids. Where it makes a site's atoms differ, the largest is given. An NQR line leaves out the hyperfine field of that order, which would split it.", "The remaining notes are on the crystal's structure and ground state.", "r²SCAN can give a metal moments that are too large, or that the real one lacks, and can choose the wrong order."], "caution": "Some of these results are doubtful; see the notes after them.", "structure": {"cell": {"a": 3.215, "c": 9.835}, "sites": [["Sc", "1a", 0, 0, 0], ["Sc", "2g", 0, 0, 0.3105], ["Co", "2h", 0.5, 0.5, 0.1642], ["Al", "1d", 0.5, 0.5, 0.5]], "relaxed_in": "r²SCAN", "starting_structure": "a calculated one from the Alexandria database"}, "values": {"sites": {"Sc1": {"Vzz_1e21_V_per_m2": -0.07, "asymmetry": 0.0, "isotope": "45Sc", "quadrupole_coupling_size_MHz": 0.352, "highest_NQR_line_MHz": 0.075}, "Sc2": {"Vzz_1e21_V_per_m2": 1.02, "asymmetry": 0.0, "isotope": "45Sc", "quadrupole_coupling_size_MHz": 5.42, "highest_NQR_line_MHz": 1.16}, "Co": {"Vzz_1e21_V_per_m2": 0.62, "asymmetry": 0.0, "isotope": "59Co", "quadrupole_coupling_size_MHz": 6.31, "highest_NQR_line_MHz": 1.35}, "Al": {"Vzz_1e21_V_per_m2": -0.98, "asymmetry": 0.0, "Vzz_axis": "along c", "isotope": "27Al", "quadrupole_coupling_size_MHz": 3.48, "highest_NQR_line_MHz": 1.05}}}, "ground_state": {"method": "r²SCAN", "program": "dft", "energy_above_hull_meV_per_atom": 0, "magnetic_order": "antiferromagnetic"}, "notes_on_the_results": {"notes": ["By Löwdin's projections, Al's p orbital along the axis of Vzz holds 1.00 electrons, and the two across it 0.83 each on average. These counts move charge from anions to cations, so they compare only between sites with like neighbours, and to about 0.03 electron. In our tests an imbalance of under 0.2 electron followed the gradient poorly.", "At Sc1, Sc2 and Co, a coarser mesh of k-points may change the gradient by up to a quarter, or by 0.04 × 10²¹ V/m² where it is small."]}, "run_times": {"this_property": ["r²SCAN single point with electric field gradients, 2 runs (12 atoms, spin-polarised): 14 s (484 k-points) and 20 s (900 k-points) on 16 vCPUs (AMD EPYC).", "r²SCAN single point (12 atoms, 484 k-points, spin-polarised): 18 s on 16 vCPUs (AMD EPYC).", "Together these used 14 vCPU-minutes."]}}